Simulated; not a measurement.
{"material": "amorphous Be₀.₈Si₀.₂O₁.₂ on monolayer WS₂", "family": "amorphous insulators on monolayer channels", "design": {"channel": "WS2", "host": "Be", "guest": "Si", "share": 0.2, "nitrogen": 0}, "what": "one periodic stack of amorphous Be₀.₈Si₀.₂O₁.₂ and monolayer WS₂, with two interfaces", "formula": "Be56W12H8O88S24Si14", "method": "A stack is periodic, with one perfect trigonal prismatic sheet of 12 formula units between the two faces of a film of the insulator. The film was melted and quenched alone by the learned potential PET-MAD, with every mass set to 25 u, and four hydrogens on each face, which extra anions balance (two H₂O in an oxide). Restraints kept it within 21 Å, the anions apart, and each hydrogen on an anion near its face. That potential, with D3's dispersion, laid the sheet on the film and set the stack's height. Then r²SCAN+rVV10 relaxed its atoms for up to about eight steps at Γ, and r²SCAN at one other k-point lined up the sheet and the film's middle by the potentials at their atoms. The insulator's edges are medians over 6 cells of the glass alone, which PET-MAD quenched and r²SCAN relaxed. They are from PBE0 with 1/ε∞ of exact exchange, in one snapshot of PET-MAD's zero-point and 300 K vibrations. The sheet is cut from the 2H crystal, as r²SCAN+rVV10 relaxes that. Its edges are the free sheet's in HSE06, each moved as spin–orbit coupling moves r²SCAN's. The code is our DFT code, but for the crystal, the spin–orbit shifts and the glass's ε∞, which are VASP's.", "check_against_measurements": {"summary": "This method failed its check, against 20 barriers for holes by photoemission on MoS₂ and WS₂ of one or more layers. A change of insulator was 1.31 eV off (root mean square), where 0.5 was allowed and predicting no change gives 1.28. The values were 1.0 eV off, and the worst, one each of TiO₂ and ZnO, 2.5 eV. Three changes of channel on silica were 0.95 eV off, against 0.57. Six conduction edges by internal photoemission were from 0.4 eV too low to 1.4 eV too high. These figures are from before hydrogen was tethered to the anions in the melt. The channel's gap, which the barrier for electrons subtracts, is unchecked, as are the density, the permittivity and the bonds.", "properties": {}}, "caveats": ["The barriers rest on the dipoles of the film's faces, which the potential and the assumed amount of hydrogen set, and the standard errors leave that out. The potential feels no long-range field, and nothing keeps a film unpolarised. So a stack's barriers are for the film's middle, between faces whose own can differ by 2 eV. An insulator that is grown on a sheet may meet it quite differently, and its screening of the sheet's gap isn't included.", "A stack has a gap if r²SCAN gives it over 0.3 eV at its one k-point. The others are averaged in, and the mean is unsound if they are the majority.", "By our own rule, a cell is partly crystallised if its cations' strongest Bragg peak is over half a perfect crystal's. Glassy ones have 0.15 to 0.4 of it, and some lie between.", "The hybrid's gaps of these glasses can miss those of real films by about 2 eV either way. Silica's is 9.9 eV against a measured 8.9 (Afanas'ev and Stesmans, 2000).", "The quick quench leaves defects in some films, such as molecules of water, or silicon with under four anions."], "this_stack": {"electron_barrier_ev": 2.976, "hole_barrier_ev": 3.289, "r2scan_gap_at_one_k_point_ev": 2.475}, "mean_of_all_stacks": {"electron_barrier_ev": 2.983, "hole_barrier_ev": 3.281, "percent_with_a_gap": 100.0}, "partly_crystallised": false, "strongest_bragg_peak_of_the_cations": 0.255, "closest_pair_across_without_hydrogen": {"atoms": "S–O", "angstrom": 3.04}, "hydrogens_on_no_anion": 0, "oxygens_with_two_or_more_hydrogens": 0, "silicons_with_under_four_anions": 0, "quench_ps": 15.0, "structure_from_learned_potential": {"lattice_angstrom": [[10.97, 0.0, 0.0], [-5.485, 9.5, 0.0], [0.0, 0.0, 24.609]], "sites_fractional": [["W", 0.1545, 0.6522, 0.0702], ["S", 0.8205, 0.3187, 0.0073], ["S", 0.8214, 0.3179, 0.1344], ["W", 0.3207, 0.9853, 0.0708], ["S", 0.9875, 0.6517, 0.0071], ["S", 0.9891, 0.6536, 0.1341], ["W", 0.1533, 0.1516, 0.0704], ["S", 0.8206, 0.8182, 0.0065], ["S", 0.8202, 0.8183, 0.1329], ["W", 0.3213, 0.4858, 0.07], ["S", 0.9879, 0.1521, 0.0063], ["S", 0.9867, 0.1519, 0.1333], ["W", 0.4871, 0.8184, 0.0704], ["S", 0.155, 0.4855, 0.0064], ["S", 0.155, 0.4855, 0.1335], ["W", 0.4873, 0.3184, 0.0708], ["S", 0.155, 0.9861, 0.0069], ["S", 0.154, 0.9861, 0.134], ["W", 0.6542, 0.6523, 0.0703], ["S", 0.3207, 0.3181, 0.0074], ["S", 0.3195, 0.3189, 0.1333], ["W", 0.8217, 0.9854, 0.0699], ["S", 0.4881, 0.6523, 0.0069], ["S", 0.4876, 0.6524, 0.1338], ["W", 0.6544, 0.1528, 0.0708], ["S", 0.3215, 0.8196, 0.007], ["S", 0.3209, 0.8188, 0.1339], ["W", 0.8226, 0.4854, 0.0713], ["S", 0.4876, 0.1524, 0.0074], ["S", 0.4871, 0.1521, 0.1343], ["W", 0.9877, 0.8188, 0.0702], ["S", 0.6566, 0.4853, 0.0086], ["S", 0.6541, 0.486, 0.1342], ["W", 0.9877, 0.3187, 0.0701], ["S", 0.654, 0.9858, 0.0071], ["S", 0.6556, 0.9854, 0.1332], ["O", 0.1338, 0.2915, 0.7643], ["Si", 0.124, 0.0799, 0.4826], ["Be", 0.2027, 0.0776, 0.7485], ["O", 0.7399, 0.6151, 0.6629], ["Si", 0.4992, 0.4367, 0.841], ["O", 0.4367, 0.34, 0.2514], ["Be", 0.9409, 0.3209, 0.526], ["Be", 0.6566, 0.6754, 0.6846], ["Be", 0.651, 0.2401, 0.7043], ["O", 0.5316, 0.5055, 0.3354], ["Be", 0.59, 0.2558, 0.4735], ["Be", 0.3827, 0.1092, 0.6762], ["O", 0.9315, 0.6394, 0.5806], ["O", 0.3538, 0.1676, 0.7306], ["O", 0.3138, 0.881, 0.4476], ["Be", 0.9123, 0.3758, 0.3584], ["Be", 0.3851, 0.4124, 0.364], ["O", 0.9394, 0.2257, 0.5746], ["O", 0.4931, 0.445, 0.9067], ["O", 0.2507, 0.5323, 0.7105], ["Be", 0.7017, 0.8209, 0.5341], ["Be", 0.1994, 0.9176, 0.4172], ["Be", 0.4572, 0.9767, 0.4147], ["O", 0.6727, 0.5216, 0.5317], ["O", 0.5185, 0.1421, 0.4299], ["O", 0.8359, 0.061, 0.3892], ["O", 0.7391, 0.2189, 0.7456], ["Be", 0.5622, 0.3797, 0.5601], ["O", 0.9112, 0.2201, 0.4789], ["O", 0.7416, 0.9803, 0.5269], ["Si", 0.7397, 0.7299, 0.8001], ["Si", 0.1991, 0.3959, 0.816], ["O", 0.9341, 0.4523, 0.5349], ["Si", 0.1809, 0.4719, 0.4073], ["O", 0.3092, 0.973, 0.5578], ["Be", 0.8293, 0.7764, 0.4723], ["O", 0.1425, 0.9444, 0.4769], ["Be", 0.9327, 0.7766, 0.3842], ["O", 0.6966, 0.8304, 0.8367], ["O", 0.6572, 0.7221, 0.4769], ["O", 0.5338, 0.1189, 0.6723], ["Be", 0.0193, 0.932, 0.8281], ["Be", 0.0467, 0.7564, 0.6134], ["Be", 0.0308, 0.9899, 0.6612], ["Be", 0.6273, 0.9917, 0.4886], ["Be", 0.4424, 0.6585, 0.3446], ["O", 0.2672, 0.9481, 0.6694], ["O", 0.4253, 0.4872, 0.52], ["O", 0.7658, 0.3955, 0.631], ["O", 0.8028, 0.6644, 0.3526], ["Be", 0.4036, 0.6282, 0.5323], ["O", 0.9046, 0.7941, 0.8065], ["O", 0.6509, 0.9728, 0.3235], ["O", 0.8862, 0.6508, 0.4812], ["Si", 0.3274, 0.3667, 0.4769], ["Be", 0.0701, 0.6488, 0.3801], ["O", 0.7637, 0.2501, 0.3552], ["O", 0.5662, 0.0414, 0.5336], ["O", 0.2696, 0.2712, 0.3335], ["Be", 0.9028, 0.111, 0.5219], ["Be", 0.2402, 0.0029, 0.6081], ["O", 0.1655, 0.6106, 0.4166], ["O", 0.5638, 0.7202, 0.566], ["Si", 0.6659, 0.4483, 0.6585], ["Be", 0.5665, 0.8464, 0.8196], ["O", 0.0059, 0.0517, 0.5272], ["Be", 0.6722, 0.0357, 0.5701], ["Be", 0.2737, 0.7227, 0.4628], ["O", 0.6247, 0.9486, 0.7192], ["Be", 0.4654, 0.7243, 0.6144], ["O", 0.589, 0.7405, 0.3791], ["Be", 0.4857, 0.2776, 0.7574], ["Be", 0.6748, 0.9284, 0.3817], ["O", 0.0632, 0.9058, 0.6131], ["O", 0.9184, 0.0053, 0.6273], ["O", 0.1585, 0.7101, 0.6282], ["O", 0.5127, 0.2534, 0.3466], ["O", 0.8956, 0.8652, 0.4218], ["Be", 0.5752, 0.0023, 0.6668], ["O", 0.9637, 0.0134, 0.8647], ["O", 0.3648, 0.451, 0.8213], ["Be", 0.5436, 0.7526, 0.4429], ["O", 0.0276, 0.0329, 0.3336], ["O", 0.3189, 0.5161, 0.3702], ["O", 0.1096, 0.309, 0.8697], ["Be", 0.5554, 0.3888, 0.3079], ["O", 0.0277, 0.3478, 0.3853], ["Be", 0.8274, 0.55, 0.3285], ["Be", 0.9962, 0.6158, 0.5171], ["Si", 0.9853, 0.086, 0.2767], ["Si", 0.7086, 0.0707, 0.7663], ["Be", 0.3616, 0.3042, 0.6348], ["Be", 0.4592, 0.0903, 0.5462], ["Be", 0.6524, 0.6435, 0.3575], ["O", 0.9056, 0.1707, 0.2873], ["O", 0.6159, 0.3644, 0.7163], ["O", 0.1745, 0.0153, 0.8085], ["O", 0.2972, 0.0741, 0.2785], ["O", 0.1367, 0.1778, 0.2429], ["Be", 0.4204, 0.2098, 0.4018], ["Be", 0.238, 0.8875, 0.5056], ["O", 0.7216, 0.0708, 0.6288], ["O", 0.0788, 0.7898, 0.3847], ["O", 0.5795, 0.9297, 0.4322], ["O", 0.3986, 0.693, 0.4758], ["Be", 0.9415, 0.0038, 0.3907], ["O", 0.6926, 0.7525, 0.7393], ["Be", 0.8746, 0.4768, 0.5882], ["O", 0.8602, 0.0738, 0.7787], ["Be", 0.3607, 0.5288, 0.6724], ["O", 0.1651, 0.7083, 0.5181], ["Be", 0.5655, 0.7841, 0.7259], ["O", 0.206, 0.4058, 0.4623], ["O", 0.4878, 0.2971, 0.8178], ["Si", 0.2798, 0.2083, 0.274], ["O", 0.3127, 0.1553, 0.6255], ["Be", 0.2147, 0.6752, 0.574], ["Be", 0.1702, 0.1293, 0.3685], ["Si", 0.4892, 0.9071, 0.3028], ["O", 0.8366, 0.8042, 0.5443], ["Be", 0.9413, 0.2018, 0.4201], ["Be", 0.7878, 0.1257, 0.3312], ["Be", 0.8298, 0.9854, 0.8322], ["Si", 0.2868, 0.8154, 0.67], ["O", 0.4057, 0.3498, 0.4235], ["O", 0.1928, 0.5433, 0.8097], ["Be", 0.7496, 0.5073, 0.4751], ["O", 0.9887, 0.2308, 0.6836], ["O", 0.6971, 0.382, 0.4396], ["O", 0.7151, 0.4451, 0.2874], ["O", 0.4109, 0.7392, 0.3036], ["O", 0.9499, 0.5285, 0.3474], ["O", 0.2624, 0.2167, 0.5069], ["Be", 0.3708, 0.0744, 0.3317], ["O", 0.618, 0.0028, 0.8211], ["Be", 0.5831, 0.6015, 0.523], ["O", 0.5293, 0.2484, 0.5301], ["O", 0.0651, 0.0463, 0.7186], ["O", 0.8847, 0.9433, 0.2416], ["O", 0.085, 0.1303, 0.425], ["O", 0.2734, 0.0711, 0.3864], ["O", 0.4393, 0.8488, 0.6442], ["O", 0.4889, 0.9749, 0.2438], ["O", 0.2555, 0.7592, 0.7329], ["O", 0.6436, 0.5698, 0.8181], ["Si", 0.8954, 0.1416, 0.6319], ["O", 0.5098, 0.6678, 0.6716], ["O", 0.4544, 0.7318, 0.7782], ["Si", 0.2872, 0.6438, 0.76], ["O", 0.4204, 0.9656, 0.3479], ["O", 0.2873, 0.3728, 0.6614], ["O", 0.3168, 0.6237, 0.5837], ["Be", 0.956, 0.9363, 0.5748], ["O", 0.5258, 0.3983, 0.6195], ["Be", 0.0008, 0.1454, 0.7396], ["Be", 0.8256, 0.6586, 0.5456], ["Be", 0.6419, 0.2606, 0.3854], ["Be", 0.161, 0.3525, 0.7006], ["H", 0.9246, 0.884, 0.2352], ["H", 0.7296, 0.3664, 0.2812], ["H", 0.4712, 0.313, 0.2202], ["H", 0.5565, 0.9757, 0.2185], ["H", 0.5651, 0.4392, 0.9269], ["H", 0.1328, 0.3593, 0.9038], ["H", 0.2581, 0.0645, 0.8302], ["H", 0.028, 0.1129, 0.8713]]}, "structure_after_r2scan": {"lattice_angstrom": [[10.97, 0.0, 0.0], [-5.485, 9.5, 0.0], [0.0, 0.0, 24.609]], "sites_fractional": [["W", 0.1428, 0.6211, 0.0695], ["S", 0.8089, 0.2874, 0.0058], ["S", 0.8096, 0.2869, 0.1337], ["W", 0.3088, 0.954, 0.0698], ["S", 0.9759, 0.6204, 0.0059], ["S", 0.9767, 0.6212, 0.1337], ["W", 0.1412, 0.1199, 0.0694], ["S", 0.8089, 0.7869, 0.0054], ["S", 0.8084, 0.7869, 0.1329], ["W", 0.3093, 0.4544, 0.0693], ["S", 0.9754, 0.1206, 0.0053], ["S", 0.9748, 0.1206, 0.1327], ["W", 0.4752, 0.7873, 0.0699], ["S", 0.1427, 0.4542, 0.0055], ["S", 0.1424, 0.4537, 0.1332], ["W", 0.475, 0.2865, 0.0693], ["S", 0.1421, 0.9535, 0.0057], ["S", 0.1417, 0.954, 0.1336], ["W", 0.642, 0.6212, 0.0695], ["S", 0.3076, 0.2862, 0.0057], ["S", 0.3079, 0.2867, 0.1324], ["W", 0.8094, 0.9539, 0.0691], ["S", 0.4756, 0.622, 0.0058], ["S", 0.4754, 0.6205, 0.1336], ["W", 0.6423, 0.1212, 0.0696], ["S", 0.3093, 0.7879, 0.0059], ["S", 0.3085, 0.7873, 0.1337], ["W", 0.8106, 0.4539, 0.0701], ["S", 0.4753, 0.1202, 0.0057], ["S", 0.4752, 0.1212, 0.1334], ["W", 0.9754, 0.7869, 0.0695], ["S", 0.6445, 0.4541, 0.0071], ["S", 0.6423, 0.454, 0.1332], ["W", 0.9755, 0.2871, 0.0693], ["S", 0.6419, 0.9541, 0.0058], ["S", 0.6435, 0.9543, 0.133], ["O", 0.1359, 0.2982, 0.764], ["Si", 0.1277, 0.0861, 0.4827], ["Be", 0.2059, 0.0844, 0.7491], ["O", 0.7438, 0.6239, 0.6637], ["Si", 0.5029, 0.4442, 0.8411], ["O", 0.4362, 0.3461, 0.2515], ["Be", 0.9393, 0.3269, 0.5261], ["Be", 0.6599, 0.6833, 0.6857], ["Be", 0.6555, 0.2487, 0.7039], ["O", 0.5328, 0.5114, 0.3357], ["Be", 0.5941, 0.2633, 0.4734], ["Be", 0.3862, 0.1172, 0.6772], ["O", 0.9345, 0.6474, 0.5815], ["O", 0.3577, 0.1765, 0.7316], ["O", 0.3172, 0.8875, 0.4478], ["Be", 0.9148, 0.3852, 0.3565], ["Be", 0.3855, 0.4168, 0.3639], ["O", 0.9423, 0.2329, 0.5742], ["O", 0.4811, 0.4466, 0.9061], ["O", 0.2542, 0.5404, 0.7113], ["Be", 0.7045, 0.8269, 0.5343], ["Be", 0.2026, 0.9235, 0.4173], ["Be", 0.4606, 0.9833, 0.4149], ["O", 0.6765, 0.5288, 0.532], ["O", 0.5221, 0.1492, 0.43], ["O", 0.8375, 0.0672, 0.3891], ["O", 0.745, 0.228, 0.7446], ["Be", 0.5669, 0.3869, 0.5605], ["O", 0.9038, 0.2254, 0.4786], ["O", 0.7442, 0.986, 0.5269], ["Si", 0.7428, 0.7396, 0.8021], ["Si", 0.2056, 0.4029, 0.8154], ["O", 0.9363, 0.4602, 0.5351], ["Si", 0.1808, 0.4766, 0.4078], ["O", 0.3134, 0.9803, 0.5584], ["Be", 0.8329, 0.7832, 0.4719], ["O", 0.1454, 0.9498, 0.4777], ["Be", 0.9364, 0.7874, 0.3827], ["O", 0.7007, 0.843, 0.8376], ["O", 0.6602, 0.7283, 0.4773], ["O", 0.5366, 0.126, 0.673], ["Be", 0.0249, 0.9402, 0.8297], ["Be", 0.049, 0.7639, 0.6146], ["Be", 0.0338, 0.9973, 0.6615], ["Be", 0.6318, 0.9997, 0.4883], ["Be", 0.4425, 0.6622, 0.3453], ["O", 0.2691, 0.9554, 0.6711], ["O", 0.4275, 0.4935, 0.5198], ["O", 0.7688, 0.4034, 0.6313], ["O", 0.8064, 0.6749, 0.3508], ["Be", 0.4055, 0.6345, 0.5324], ["O", 0.908, 0.8048, 0.8075], ["O", 0.6525, 0.9769, 0.323], ["O", 0.8902, 0.6581, 0.4815], ["Si", 0.3283, 0.3719, 0.4771], ["Be", 0.0721, 0.6558, 0.3796], ["O", 0.7677, 0.2555, 0.3558], ["O", 0.5702, 0.0489, 0.5335], ["O", 0.2708, 0.2751, 0.3332], ["Be", 0.904, 0.1175, 0.5209], ["Be", 0.2444, 0.0109, 0.6086], ["O", 0.1664, 0.6164, 0.4169], ["O", 0.567, 0.7269, 0.5666], ["Si", 0.6695, 0.457, 0.6588], ["Be", 0.5686, 0.8573, 0.8209], ["O", 0.0078, 0.059, 0.5266], ["Be", 0.6751, 0.0415, 0.5701], ["Be", 0.2765, 0.729, 0.4627], ["O", 0.6305, 0.9564, 0.719], ["Be", 0.4683, 0.7313, 0.6148], ["O", 0.59, 0.7453, 0.3795], ["Be", 0.4906, 0.2859, 0.7582], ["Be", 0.6765, 0.9333, 0.3815], ["O", 0.067, 0.9141, 0.6132], ["O", 0.922, 0.0136, 0.6274], ["O", 0.1615, 0.7179, 0.6289], ["O", 0.5167, 0.2609, 0.3465], ["O", 0.8981, 0.8728, 0.4219], ["Be", 0.578, 0.0095, 0.6673], ["O", 0.9707, 0.0243, 0.8652], ["O", 0.3718, 0.4567, 0.8157], ["Be", 0.5462, 0.7577, 0.4433], ["O", 0.0287, 0.0357, 0.3339], ["O", 0.3183, 0.5195, 0.3705], ["O", 0.1228, 0.3151, 0.8698], ["Be", 0.5577, 0.3958, 0.3076], ["O", 0.0268, 0.3553, 0.3852], ["Be", 0.8314, 0.5609, 0.3264], ["Be", 0.0001, 0.6236, 0.5167], ["Si", 0.9856, 0.0865, 0.2767], ["Si", 0.712, 0.0795, 0.7663], ["Be", 0.3651, 0.3122, 0.635], ["Be", 0.4636, 0.0977, 0.5465], ["Be", 0.6545, 0.6505, 0.3568], ["O", 0.9071, 0.1732, 0.2863], ["O", 0.6191, 0.3725, 0.7165], ["O", 0.179, 0.0213, 0.8089], ["O", 0.2997, 0.0791, 0.2783], ["O", 0.1363, 0.1789, 0.2428], ["Be", 0.423, 0.2163, 0.4015], ["Be", 0.2415, 0.8945, 0.5061], ["O", 0.7245, 0.0778, 0.6288], ["O", 0.0814, 0.7971, 0.3845], ["O", 0.5828, 0.9363, 0.4323], ["O", 0.4009, 0.6991, 0.4759], ["Be", 0.947, 0.0148, 0.392], ["O", 0.6929, 0.757, 0.7411], ["Be", 0.8787, 0.4855, 0.5888], ["O", 0.8634, 0.0824, 0.7795], ["Be", 0.3642, 0.5365, 0.6735], ["O", 0.1684, 0.7158, 0.5188], ["Be", 0.5683, 0.792, 0.7271], ["O", 0.2058, 0.4103, 0.4629], ["O", 0.4991, 0.3074, 0.8186], ["Si", 0.2805, 0.2123, 0.2735], ["O", 0.3161, 0.1629, 0.6264], ["Be", 0.2173, 0.6823, 0.5747], ["Be", 0.1733, 0.1333, 0.3685], ["Si", 0.4902, 0.9111, 0.3028], ["O", 0.8399, 0.8114, 0.5449], ["Be", 0.9231, 0.2124, 0.4184], ["Be", 0.7894, 0.1296, 0.3298], ["Be", 0.8373, 0.9957, 0.833], ["Si", 0.2891, 0.8226, 0.6711], ["O", 0.4058, 0.3543, 0.4236], ["O", 0.1979, 0.5495, 0.8108], ["Be", 0.754, 0.5141, 0.4752], ["O", 0.9921, 0.239, 0.6834], ["O", 0.7016, 0.3895, 0.4393], ["O", 0.7174, 0.455, 0.2861], ["O", 0.4108, 0.7432, 0.3048], ["O", 0.952, 0.5373, 0.346], ["O", 0.265, 0.2228, 0.5078], ["Be", 0.3732, 0.0791, 0.3313], ["O", 0.6173, 0.0128, 0.8202], ["Be", 0.5858, 0.6069, 0.5232], ["O", 0.5334, 0.2558, 0.5301], ["O", 0.0682, 0.0538, 0.719], ["O", 0.8833, 0.9421, 0.2426], ["O", 0.0921, 0.1348, 0.4248], ["O", 0.2777, 0.0764, 0.3861], ["O", 0.4415, 0.8558, 0.6452], ["O", 0.4903, 0.9781, 0.2437], ["O", 0.2576, 0.7659, 0.7339], ["O", 0.6497, 0.5813, 0.8225], ["Si", 0.8985, 0.1495, 0.6318], ["O", 0.513, 0.6753, 0.6725], ["O", 0.4578, 0.7412, 0.7791], ["Si", 0.2904, 0.6514, 0.7611], ["O", 0.424, 0.972, 0.348], ["O", 0.2907, 0.3809, 0.6616], ["O", 0.3197, 0.6309, 0.5842], ["Be", 0.9591, 0.9445, 0.5747], ["O", 0.5295, 0.4067, 0.6197], ["Be", 0.0035, 0.1526, 0.74], ["Be", 0.8295, 0.6663, 0.5459], ["Be", 0.6445, 0.2671, 0.3846], ["Be", 0.1641, 0.3594, 0.7006], ["H", 0.9126, 0.8728, 0.2431], ["H", 0.7327, 0.3779, 0.2773], ["H", 0.4717, 0.3294, 0.2181], ["H", 0.559, 0.979, 0.219], ["H", 0.5502, 0.4414, 0.9289], ["H", 0.1482, 0.3641, 0.9042], ["H", 0.263, 0.069, 0.8307], ["H", 0.0365, 0.1238, 0.8721]]}, "definitions": "The barrier for holes is the channel's valence edge less the insulator's, and that for electrons is the insulator's conduction edge less the channel's. By our own rule, the glass's valence edge passes over one filled level for every 20 anions, which in oxides usually puts it 0.2 to 0.7 eV under the highest, and with nitrogen can put it further. Its conduction edge passes over up to as many empty levels that are spread over fewer than ten atoms.", "run_times": ["r²SCAN and HSE06 on the channel in our DFT code, 2 runs (3 to 12 atoms): 22 to 28 s each on 16 vCPUs (AMD EPYC, Intel Xeon).", "melt, quench and vibrations of the glass with PET-MAD, 6 runs (143 atoms): 2,353 to 3,556 s each on 4 vCPUs (AMD EPYC).", "r²SCAN relaxation of the glass in our DFT code, 6 runs (143 atoms): 131 to 321 s each on 16 vCPUs (AMD EPYC, Intel Xeon).", "levels of the glass in our DFT code, once with HSE06 and twice with dielectric-dependent PBE0, 6 runs (143 atoms): 154 to 404 s each on 16 vCPUs (AMD EPYC, Intel Xeon).", "melt and quench of the film with PET-MAD, 16 runs (166 atoms): 2,643 to 6,066 s each on 4 vCPUs (AMD EPYC).", "relaxation of the sheet on the film with PET-MAD and D3, 16 runs (202 atoms): 219 to 972 s each on 4 vCPUs (AMD EPYC, Intel Xeon).", "r²SCAN+rVV10 relaxation of the stack in our DFT code, 16 runs (202 atoms): 45 to 207 s each on 16 vCPUs (AMD EPYC, Intel Xeon)."]}